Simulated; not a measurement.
{"formula": "Rb2Er2TeS6", "space_group": "C2/m", "property": "effective masses", "method": {"name": "r²SCAN+rVV10 without spin–orbit coupling or phonons, as the bare bands' conductivity masses, averaged over each edge's carriers at 300 K", "program": "Our DFT code and BoltzTraP2 26.3.1", "known_error": "We have no test with 4f electrons in the core, and in our tests against HSE06 with spin–orbit coupling, r²SCAN's mean masses were 8% off for the electrons of 12 semiconductors and 13% off for the holes of nine, which were mostly too light."}, "notes": ["A carrier's mass is the harmonic mean over directions.", "The distance to the next band is the least at one k-point, among the states within 0.1 eV of the edge.", "Spin–orbit coupling on its heavy atoms can change the masses markedly.", "Real 4f levels, which are left out, can lie within the gap, and then take the place of a band edge.", "Coordinates of k are in the reciprocal axes of the conventional cell.", "The remaining notes are on the crystal's structure and ground state.", "Er is calculated as trivalent, with its 4f electrons held in the core, so their moment and levels are left out. Its PAW file is pslibrary's, regenerated with an added f projector that was set by agreement with VASP.", "The gap in r²SCAN+rVV10 is usually too narrow, but the 4f levels that are left out, above all Pr's and Tb's, can really lie inside a wide gap, and make the real one narrower still.", "The ground state leaves out spin–orbit coupling, which may narrow its gap."], "values": {"electron_mass_mₑ": 2.7, "electron_masses_by_direction_mₑ": {"along b": 1.3, "at 7° from a": 3.6, "at 7° from the normal to the ab plane": 15}, "electron_density_of_states_mass_mₑ": 9.9, "effective_density_of_conduction_states_at_300_K_per_cm3": 7.8e+20, "conduction_bottom_at": "zone-boundary point k = (0, 1, 0.5)", "distance_to_the_next_conduction_band_eV": 0.0, "hole_mass_mₑ": 1.5, "hole_masses_by_direction_mₑ": {"along b": 0.99, "along a": 1.1, "normal to the ab plane": 14}, "hole_density_of_states_mass_mₑ": 4.9, "effective_density_of_valence_states_at_300_K_per_cm3": 2.7e+20, "valence_top_at": "near k = (0, 0.44, 0)", "distance_to_the_next_valence_band_eV": 0.51}, "structure": {"cell": {"a": 6.812, "b": 11.761, "c": 8.097, "beta": 106.42}, "sites": [["Rb", "4g", 0, 0.1681, 0], ["Er", "4h", 0, 0.3334, 0.5], ["Te", "2c", 0, 0, 0.5], ["S", "4i", 0.2644, 0, 0.3111], ["S", "8j", 0.2278, 0.164, 0.6887]], "relaxed_in": "r²SCAN+rVV10", "starting_structure": "a calculated one from the Alexandria database"}, "ground_state": {"method": "r²SCAN+rVV10", "program": "our DFT code", "energy_above_hull_meV_per_atom": 13, "magnetic_order_without_4f_moments": "none"}, "run_times": {"this_property": ["Our DFT code, r²SCAN+rVV10 single point with band energies, 5 runs (11 atoms, 30 k-points): from 7 s (bands at 55 k-points) to 39 s (bands at 277 k-points) on 16 vCPUs (Intel Xeon), summing to 94 s.", "Our DFT code, r²SCAN+rVV10 single point with band energies, 2 runs (11 atoms, 30 k-points): 10 s (bands at 1 k-point) and 13 s (bands at 16 k-points) on 4 vCPUs (Intel Xeon).", "BoltzTraP2, band interpolation and Boltzmann transport (11 atoms, 5 bands, 565 irreducible k-points): 24 s on 4 vCPUs (AMD EPYC).", "Together these used 28 vCPU-minutes."]}}